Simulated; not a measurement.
{"formula": "Ti8Rh3Pd", "space_group": "P4/mmm", "property": "electric field gradients and quadrupole couplings", "method": {"name": "r²SCAN", "program": "our DFT code", "known_error": "In our tests on 74 crystals, 83 quadrupole couplings of various elements lay typically 10% from the measured ones, and within 25% four times in five, though small ones can be far off."}, "notes": ["The gradients are for atoms at rest. Vzz is the tensor's principal value of largest size. A coupling is the size of eQVzz/h, for the isotope's tabulated quadrupole moment Q (Stone, IAEA, INDC(NDS)-0833, 2021). A site's number counts its element's sites in the structure's order.", "The gradient at Pd is what is left of large parts that cancel. In our repeats of gradients over 0.3 × 10²¹ V/m² that passed our other checks, our DFT code's and VASP's sizes differed by over a quarter at 3 of 36 sites of Pd and 12 of 55 of Pt."], "caution": "Some of these results are doubtful; see the notes after them.", "values": {"sites": {"Ti1": {"Vzz_1e21_V_per_m2": 1.16, "asymmetry": 0.0, "Vzz_axis": "along c", "isotope": "49Ti", "quadrupole_coupling_size_MHz": 6.95, "highest_NQR_line_MHz": 1.49}, "Ti2": {"Vzz_1e21_V_per_m2": 0.94, "asymmetry": 0.0, "Vzz_axis": "along c", "isotope": "49Ti", "quadrupole_coupling_size_MHz": 5.6, "highest_NQR_line_MHz": 1.2}, "Ti3": {"Vzz_1e21_V_per_m2": 1.23, "asymmetry": 0.0, "Vzz_axis": "along c", "isotope": "49Ti", "quadrupole_coupling_size_MHz": 7.36, "highest_NQR_line_MHz": 1.58}, "Ti4": {"Vzz_1e21_V_per_m2": 1.81, "asymmetry": 0.0, "Vzz_axis": "along c", "isotope": "49Ti", "quadrupole_coupling_size_MHz": 10.8, "highest_NQR_line_MHz": 2.31}, "Rh1": {"Vzz_1e21_V_per_m2": -1.67, "asymmetry": 0.0}, "Rh2": {"Vzz_1e21_V_per_m2": -1.69, "asymmetry": 0.0}, "Pd": {"Vzz_1e21_V_per_m2": -5.73, "asymmetry": 0.0, "isotope": "105Pd", "quadrupole_coupling_size_MHz": 91.5, "highest_NQR_line_MHz": 27.4}}}, "structure": {"cell": {"a": 3.055, "c": 19.778}, "sites": [["Ti", "2g", 0, 0, 0.1674], ["Ti", "2g", 0, 0, 0.3276], ["Ti", "2h", 0.5, 0.5, 0.08], ["Ti", "2h", 0.5, 0.5, 0.4157], ["Rh", "1a", 0, 0, 0], ["Rh", "2h", 0.5, 0.5, 0.2472], ["Pd", "1b", 0, 0, 0.5]], "relaxed_in": "r²SCAN", "starting_structure": "a guess, made by putting other elements into another crystal's structure, and relaxing or resizing it with learned potentials"}, "ground_state": {"method": "r²SCAN", "program": "our DFT code", "energy_above_hull_meV_per_atom": 2, "magnetic_order": "none"}, "notes_on_the_results": {"notes": ["At Rh1, Rh2 and Pd, a coarser mesh of k-points may change the gradient by up to a quarter, or by 0.04 × 10²¹ V/m² where it is small."]}, "run_times": {"this_property": ["Our DFT code, r²SCAN single point with electric field gradients (12 atoms, 1,024 k-points): 16 s on 16 vCPUs (AMD EPYC).", "Our DFT code, r²SCAN single point with electric field gradients (12 atoms, 512 k-points): 24 s on 4 vCPUs (AMD EPYC).", "Together these used 5.9 vCPU-minutes."]}}